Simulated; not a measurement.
{"formula": "Ba2Cu2Cm2Ti2O11", "space_group": "P4/mmm", "property": "Bader charges", "method": {"name": "r²SCAN+U (U = 3 eV on Cu and 1.4 eV on Ti), with Bader's analysis of the density", "program": "our DFT code", "known_error": "In our tests on over 100 crystals, our DFT code's and VASP's mean charges of an element differed by 0.01 e in the median, and by about 0.3 e at most, in perchlorates, where our DFT code's match a calculation with all the electrons."}, "notes": ["Sites are numbered by element in the order of the structure's list, and are given only where an element's atoms differ by 0.05 e or more.", "A Bader charge is not an oxidation state: in a salt it's usually smaller, and in an alloy it also counts how the atoms share the space.", "Our own script averages the atoms' charges, and gives any maximum of the density on a bond between two like atoms of a non-metal or metalloid to those atoms.", "The values leave out spin–orbit coupling.", "The remaining notes are on the crystal's structure and ground state.", "Nearly all the compounds of Cm from which the hull is built are copies of like elements' compounds, so a missing competing phase is likelier than usual.", "In our tests on ten oxides and oxychlorides of divalent Cu, the gap in r²SCAN with a U missed measured ones by 0.4 eV on average, and was from 1.0 too narrow to 0.4 too wide.", "With spin–orbit coupling a gap in r²SCAN+U is usually too narrow, so it needn't be nearer the real one than the gap without.", "r²SCAN+U can choose the wrong magnetic order, or give one to a crystal that really has none."], "caution": "The crystal's structure or ground state is in some doubt; see the notes after the results.", "structure": {"cell": {"a": 3.909, "c": 15.79}, "sites": [["Ba", "2g", 0, 0, 0.2674], ["Cu", "2h", 0.5, 0.5, 0.3926], ["Cm", "1a", 0, 0, 0], ["Cm", "1b", 0, 0, 0.5], ["Ti", "2h", 0.5, 0.5, 0.1262], ["O", "1c", 0.5, 0.5, 0], ["O", "2h", 0.5, 0.5, 0.2433], ["O", "4i", 0, 0.5, 0.113], ["O", "4i", 0, 0.5, 0.4044]], "relaxed_in": "r²SCAN+U (U = 3 eV on Cu and 1.4 eV on Ti)", "starting_structure": "a guess, made by putting other elements into another crystal's structure, with its cell estimated from like compounds, by learned potentials and a fit to DFT's volumes"}, "values": {"mean_charges_e": {"Ba": 1.58, "Cu": 1.1, "Cm": 2.14, "Ti": 2.37, "O": -1.31}, "charges_of_unlike_sites_e": {"Cm1": 2.18, "Cm2": 2.1, "O1": -1.34, "O2": -1.31, "O3": -1.33, "O4": -1.28}, "mean_basin_volumes_Å3": {"Ba": 21.7, "Cu": 9.8, "Cm": 16.2, "Ti": 6.6, "O": 12.1}}, "ground_state": {"method": "r²SCAN+U", "program": "our DFT code", "energy_above_hull_meV_per_atom": 11, "magnetic_order": "antiferromagnetic"}, "notes_on_the_results": {"notes": ["The remaining notes are on the crystal's structure and ground state.", "The ground state's band edges weren't searched for again with spin–orbit coupling, so its gap with that may be too wide."]}, "run_times": {"this_property": ["Our DFT code, r²SCAN+U single point with Bader charges (38 atoms, 100 k-points, spin-polarised): 4.5 min on 16 vCPUs (Intel Xeon)."]}}